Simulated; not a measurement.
{"material": "amorphous SiO₂/largely crystalline HfO₂ with an oxide layer of 50% Ge and 50% Sr, at 3.6×10¹⁴ cations/cm²", "family": "thinner and thicker dipole layers between amorphous silica and largely crystalline hafnia", "design": {"dopant": "Sr", "codopant": "Ge", "share": 50, "cations": 4}, "added_cations_1e14_per_cm2": {"Ge": 1.81, "Sr": 1.81}, "method": "Learned potentials made this structure. NEP89 quenched the two films, and PET-MAD relaxed them, and then, with every mass set to 25 u, melted the middle of the stack at 5000 K, held it at 3200 K for 4.5 ps, cooled it to 1400 K in 9 ps and then to 100 K, and relaxed it. r²SCAN at 500 eV (PAW, Γ point, dipole correction) then relaxed it for up to 12 steps, towards 0.12 eV/Å. Atoms tagged 0 stayed where the potentials put them, and those tagged 2 moved as one body. The undoped stacks' and crystalline oxides' values were calculated beforehand in the DFT code, with the same PAW files. A threshold shift is the vacuum step of a blank, which is the same stack with a layer of HfO₂, less this stack's. The blank's layer has as many cations as this one. What HSE06 adds to the blank is taken from a blank with eight. No cell was tested for whether bonds still join the silica to the hafnia.", "check_against_measurements": "At this dose the method failed its check. With La, Al and Y, mean shifts from the blank were 0.165 V off, where predicting no shift gives 0.166, though the three came out in the measured order. From the stack with no layer, which wasn't the check's zero, they were 0.05 V off. The measured values were interpolated or scaled from other doses, and the other elements and quantities are unchecked at this one. No measured shift was compared for Ge. Measured with Sr alone, in other stacks: the most negative of five caps of unknown dose (Kirsch et al., Applied Physics Letters, 2008), whose shifts were 0.25 to 0.6 V in size (Sivasubramani et al., VLSI Symposium 2007).", "limits": "There is no silicon channel, gate metal or fixed charge, and the layer was put at the interface by hand. The potentials have no explicit long-range electrostatics. PET-MAD's energies favour large dipoles more than r²SCAN's do, so it probably exaggerates differences between layers. The slab's free faces can set its gap. The melt's height is fixed by an assumed volume for each oxide, which the added thickness mostly repeats.", "note": "This is one small glass. Its step scatters from glass to glass by 0.6 to 1.2 V, depending on the layer, so only the mean of many is a prediction. A state's shares are as the DFT code divides it among the atoms, and another division would give other shares.", "zero_of_the_shifts": "The blank only adds HfO₂ to HfO₂, which should shift nothing, yet its vacuum step lies 0.21 ± 0.05 V from that of the stack with no layer, for an unknown cause. So the zero of these shifts is unsure by about that much, and those from the blank were mostly more negative than the measured ones.", "threshold_shift_of_all_cells_V": {"mean": -0.44, "standard_error": 0.072, "cells": 128, "mean_from_the_stack_with_no_layer": -0.226}, "r2SCAN": {"vacuum_step_hafnia_less_silica_eV": -0.912, "slab_gap_eV": 4.099, "highest_filled_state_shares": {"Si": 0.0, "O": 0.93, "Hf": 0.05, "Ge": 0.0, "Sr": 0.02}, "lowest_empty_state_shares": {"Si": 0.12, "O": 0.59, "Hf": 0.15, "Ge": 0.11, "Sr": 0.02}, "threshold_shift_V": -0.489, "largest_force_left_eV_per_angstrom": 0.112, "dopants": {"Ge": {"effective_coordination_number": 3.89, "oxygen_bond_angstrom": 1.767, "share_of_its_oxygens_on_Si": 0.62, "share_of_its_oxygens_on_Hf": 0.25}, "Sr": {"effective_coordination_number": 5.17, "oxygen_bond_angstrom": 2.53, "share_of_its_oxygens_on_Si": 0.5, "share_of_its_oxygens_on_Hf": 0.58}}, "Si_O_Si_bridges": 44, "oxygens_on_one_Si": 8, "O_O_bonds": 0}, "structure_from_the_learned_potentials": {"cell_angstrom": [10.5, 10.5, 28.0], "elements": "Si O O Si Si Si Si O O Si Si O Si O O O O O O Si O O Si O O O O Si O Si O Si O O O O O O Si O O O Si O Si O Si Si O Si O Si Si O O Si O O O O O O O Si O Si O O O O O O O O O Hf Hf Hf O O O Hf O Hf O Hf O Hf Hf Hf O O O Hf O O Hf Hf O O Hf Hf O O O Hf O O Hf O O Hf O O O O O Hf Hf O O Hf O O Hf O O Hf Hf O O O O O O O O O O O Hf O O O Ge O Sr O O Sr O Ge O O", "tags": "0001100000110101011101100110010111110111010011111000110111100100101010101212122222122221221121121121212111221112112121221122122221112112112111221111111111", "positions_angstrom": [[0.76, 0.581, 5.998], [4.452, 4.374, 8.164], [8.65, 3.185, 6.887], [4.058, 3.646, 12.178], [9.984, 4.87, 10.583], [4.683, 7.5, 6.697], [5.706, 1.906, 6.09], [0.191, 9.733, 6.704], [2.17, 0.05, 5.345], [8.631, 1.666, 6.298], [7.262, 5.817, 10.713], [4.702, 7.592, 10.303], [9.533, 9.768, 7.847], [8.306, 2.958, 12.671], [4.379, 6.017, 6.084], [0.032, 3.584, 11.414], [1.183, 1.844, 6.923], [1.447, 1.564, 10.98], [8.729, 5.571, 11.317], [6.548, 10.338, 10.763], [5.341, 3.475, 5.826], [5.867, 10.196, 9.295], [4.008, 7.606, 15.664], [3.704, 10.429, 7.6], [3.813, 7.754, 8.053], [5.735, 9.427, 11.894], [0.48, 6.148, 10.55], [9.352, 4.511, 7.491], [2.787, 3.875, 6.187], [3.07, 6.442, 13.215], [4.206, 8.718, 5.707], [0.102, 2.001, 11.801], [10.233, 9.877, 9.278], [0.549, 9.312, 14.727], [0.284, 1.604, 13.407], [6.493, 1.393, 11.2], [7.197, 1.58, 5.547], [6.535, 6.745, 11.843], [3.284, 4.291, 9.265], [6.718, 4.288, 10.475], [8.646, 0.603, 7.54], [3.918, 3.65, 10.574], [1.56, 3.396, 7.134], [2.054, 3.38, 8.68], [3.338, 7.34, 9.514], [3.211, 4.909, 12.713], [0.996, 7.516, 11.255], [2.882, 1.062, 11.461], [2.119, 8.142, 10.232], [7.62, 7.162, 7.846], [9.89, 1.242, 5.304], [4.726, 0.668, 8.63], [5.352, 7.835, 11.734], [3.532, 2.142, 12.53], [8.622, 8.436, 7.843], [9.56, 9.86, 10.742], [7.222, 6.686, 9.342], [3.785, 0.885, 10.073], [5.557, 3.661, 12.745], [9.582, 4.357, 9.087], [0.354, 4.46, 6.855], [10.374, 8.679, 11.531], [4.675, 0.869, 5.37], [4.265, 4.461, 6.539], [7.97, 9.557, 10.682], [3.661, 10.243, 5.975], [2.855, 5.805, 9.558], [8.454, 5.859, 7.262], [1.672, 7.054, 12.671], [5.608, 1.663, 7.707], [4.591, 6.787, 17.015], [6.298, 7.531, 6.959], [2.349, 5.15, 18.941], [6.609, 1.636, 22.693], [7.426, 3.548, 16.917], [5.171, 1.635, 21.168], [6.185, 1.702, 17.189], [10.427, 5.13, 21.163], [6.283, 10.384, 20.881], [9.054, 5.129, 22.631], [3.758, 6.89, 20.688], [10.421, 1.634, 21.164], [6.317, 1.564, 15.261], [5.169, 8.636, 21.173], [3.756, 10.388, 20.685], [7.756, 10.383, 22.265], [9.016, 3.375, 20.68], [3.343, 6.947, 18.628], [7.759, 6.882, 22.266], [7.76, 3.38, 22.263], [1.962, 1.089, 15.462], [10.091, 6.898, 16.922], [3.798, 8.64, 22.645], [0.912, 5.142, 17.455], [7.712, 1.625, 18.616], [9.009, 6.885, 20.681], [3.666, 10.366, 18.629], [8.921, 10.328, 18.512], [1.357, 8.635, 22.692], [10.151, 5.116, 18.998], [2.506, 6.885, 22.27], [8.776, 3.354, 18.534], [6.292, 3.383, 20.872], [10.222, 1.717, 18.976], [5.4, 8.39, 15.324], [3.533, 3.39, 18.554], [1.043, 3.382, 20.872], [6.615, 5.131, 22.693], [0.965, 1.769, 17.173], [4.928, 3.44, 17.136], [10.093, 3.344, 16.883], [2.508, 3.382, 22.267], [2.106, 3.538, 17.045], [2.342, 8.844, 18.398], [1.036, 6.884, 20.879], [4.908, 8.601, 18.975], [1.034, 10.386, 20.879], [8.785, 6.964, 18.53], [2.504, 10.386, 22.269], [9.05, 8.635, 22.636], [3.329, 6.395, 14.798], [6.279, 8.736, 17.282], [3.799, 1.635, 22.642], [3.765, 3.381, 20.684], [6.214, 5.129, 17.502], [6.284, 6.886, 20.882], [1.363, 5.132, 22.693], [10.42, 8.635, 21.165], [5.176, 5.132, 21.169], [10.148, 8.589, 18.982], [2.9, 8.78, 15.799], [7.65, 5.124, 18.886], [9.006, 10.385, 20.679], [4.88, 5.19, 19.042], [2.01, 6.75, 17.064], [6.61, 8.634, 22.696], [4.895, 1.668, 19.057], [10.48, 10.416, 17.114], [1.357, 1.638, 22.694], [4.918, 10.473, 17.078], [0.968, 8.562, 16.695], [2.437, 1.481, 18.481], [3.803, 5.134, 22.638], [9.05, 1.629, 22.638], [1.299, 0.227, 14.072], [7.216, 6.876, 17.067], [8.508, 2.393, 14.865], [2.533, 10.418, 12.687], [7.547, 10.254, 16.936], [4.59, 0.13, 14.496], [9.545, 0.878, 11.303], [6.897, 3.044, 11.755], [7.657, 8.65, 18.835], [4.213, 7.517, 12.805]]}, "structure_after_r2SCAN": {"cell_angstrom": [10.5, 10.5, 28.0], "elements": "Si O O Si Si Si Si O O Si Si O Si O O O O O O Si O O Si O O O O Si O Si O Si O O O O O O Si O O O Si O Si O Si Si O Si O Si Si O O Si O O O O O O O Si O Si O O O O O O O O O Hf Hf Hf O O O Hf O Hf O Hf O Hf Hf Hf O O O Hf O O Hf Hf O O Hf Hf O O O Hf O O Hf O O Hf O O O O O Hf Hf O O Hf O O Hf O O Hf Hf O O O O O O O O O O O Hf O O O Ge O Sr O O Sr O Ge O O", "tags": "0001100000110101011101100110010111110111010011111000110111100100101010101212122222122221221121121121212111221112112121221122122221112112112111221111111111", "positions_angstrom": [[0.76, 0.581, 5.998], [4.452, 4.374, 8.164], [8.65, 3.185, 6.887], [4.138, 3.704, 12.175], [10.02, 4.924, 10.556], [4.683, 7.5, 6.697], [5.706, 1.906, 6.09], [0.191, 9.733, 6.704], [2.17, 0.05, 5.345], [8.631, 1.666, 6.298], [7.295, 5.835, 10.71], [4.789, 7.549, 10.245], [9.533, 9.768, 7.847], [8.43, 2.967, 12.499], [4.379, 6.017, 6.084], [0.143, 3.675, 11.378], [1.183, 1.844, 6.923], [1.533, 1.667, 10.917], [8.764, 5.594, 11.316], [6.608, 10.357, 10.698], [5.341, 3.475, 5.826], [5.887, 10.19, 9.252], [4.237, 7.881, 15.482], [3.704, 10.429, 7.6], [3.813, 7.754, 8.053], [5.81, 9.441, 11.82], [0.48, 6.229, 10.493], [9.352, 4.511, 7.491], [2.787, 3.875, 6.187], [3.144, 6.517, 13.199], [4.206, 8.718, 5.707], [0.184, 2.084, 11.743], [10.286, 9.88, 9.25], [0.71, 9.487, 14.667], [0.413, 1.726, 13.344], [6.532, 1.412, 11.133], [7.197, 1.58, 5.547], [6.57, 6.75, 11.853], [3.283, 4.298, 9.264], [6.761, 4.317, 10.421], [8.646, 0.603, 7.54], [3.945, 3.7, 10.577], [1.56, 3.396, 7.134], [2.054, 3.38, 8.68], [3.382, 7.336, 9.523], [3.326, 4.965, 12.761], [1.045, 7.547, 11.256], [2.946, 1.138, 11.42], [2.2, 8.163, 10.266], [7.62, 7.162, 7.846], [9.89, 1.242, 5.304], [4.726, 0.668, 8.63], [5.411, 7.862, 11.681], [3.6, 2.201, 12.511], [8.622, 8.436, 7.843], [9.641, 9.899, 10.726], [7.259, 6.718, 9.353], [3.845, 0.941, 10.046], [5.654, 3.682, 12.697], [9.582, 4.357, 9.087], [0.354, 4.46, 6.855], [10.437, 8.721, 11.53], [4.675, 0.869, 5.37], [4.265, 4.461, 6.539], [8.049, 9.621, 10.632], [3.661, 10.243, 5.975], [2.856, 5.813, 9.559], [8.454, 5.859, 7.262], [1.7, 7.032, 12.665], [5.608, 1.663, 7.707], [4.864, 7.111, 16.841], [6.298, 7.531, 6.959], [2.668, 5.447, 18.757], [6.944, 1.976, 22.498], [7.722, 3.855, 16.742], [5.506, 1.974, 20.972], [6.474, 2.023, 17.016], [10.762, 5.47, 20.968], [6.618, 10.723, 20.686], [9.389, 5.468, 22.436], [4.093, 7.23, 20.493], [10.756, 1.974, 20.97], [6.551, 1.875, 15.09], [5.504, 8.976, 20.978], [4.09, 10.728, 20.49], [8.092, 10.723, 22.07], [9.351, 3.714, 20.485], [3.652, 7.267, 18.466], [8.094, 7.222, 22.071], [8.095, 3.719, 22.068], [2.227, 1.315, 15.295], [10.356, 7.18, 16.739], [4.133, 8.98, 22.45], [1.229, 5.445, 17.278], [8.027, 1.952, 18.435], [9.344, 7.224, 20.486], [3.973, 10.689, 18.446], [9.2, 10.669, 18.316], [1.692, 8.975, 22.498], [10.464, 5.434, 18.811], [2.842, 7.224, 22.075], [9.091, 3.683, 18.346], [6.627, 3.722, 20.677], [10.547, 2.07, 18.793], [5.628, 8.654, 15.1], [3.842, 3.711, 18.359], [1.378, 3.722, 20.677], [6.95, 5.47, 22.498], [1.262, 2.089, 17.0], [5.219, 3.778, 16.936], [10.391, 3.656, 16.691], [2.843, 3.722, 22.072], [2.415, 3.848, 16.848], [2.66, 9.184, 18.245], [1.371, 7.224, 20.684], [5.237, 8.934, 18.781], [1.369, 10.725, 20.684], [9.07, 7.276, 18.334], [2.839, 10.725, 22.074], [9.385, 8.974, 22.441], [3.497, 6.586, 14.76], [6.563, 9.054, 17.073], [4.134, 1.975, 22.447], [4.1, 3.721, 20.489], [6.516, 5.45, 17.31], [6.619, 7.225, 20.687], [1.698, 5.472, 22.498], [10.756, 8.975, 20.97], [5.51, 5.472, 20.974], [10.481, 8.906, 18.732], [3.135, 9.057, 15.624], [7.955, 5.451, 18.692], [9.341, 10.725, 20.484], [5.202, 5.528, 18.851], [2.273, 7.092, 16.974], [6.945, 8.973, 22.501], [5.219, 1.996, 18.853], [10.736, 10.775, 16.937], [1.692, 1.978, 22.499], [5.198, 10.78, 16.874], [1.191, 8.847, 16.631], [2.757, 1.804, 18.278], [4.138, 5.473, 22.443], [9.384, 1.969, 22.443], [1.472, 0.38, 14.007], [7.498, 7.199, 16.873], [8.765, 2.638, 14.733], [2.617, 10.482, 12.598], [7.822, 10.595, 16.745], [4.776, 0.426, 14.383], [9.667, 0.916, 11.263], [6.964, 3.055, 11.679], [7.966, 8.978, 18.62], [4.215, 7.615, 12.696]]}, "run_times": ["melt and quench of 2 cells with the learned potential PET-MAD, 64 runs (154 atoms): 1,842 to 5,367 s each on 4 vCPUs (AMD EPYC, Intel Xeon).", "r²SCAN relaxation, 128 runs (154 atoms): 109 to 813 s each on 16 vCPUs (AMD EPYC, Intel Xeon).", "HSE06 single point, 4 runs (154 atoms): 447 to 645 s each on 16 vCPUs (AMD EPYC)."]}